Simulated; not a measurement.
{"formula": "Rb6LuS4", "space_group": "P6_3mc", "property": "band gap", "method": {"name": "HSE06, without phonons or spin–orbit coupling", "program": "dft", "known_error": "In our tests HSE06 closed several narrow gaps, of up to 0.3 eV, and an optical one of 0.75 eV. A zero can also be false where the real crystal has a lower symmetry."}, "notes": ["The calculation keeps the crystal's symmetry, so it could miss a gap that needs orbitals or charges to order, or atoms to pair."], "caution": "The crystal's structure or ground state is in some doubt; see the notes after the results.", "structure": {"cell": {"a": 10.696, "c": 7.925}, "sites": [["Rb", "6c", 0.1334, 0.8666, 0], ["Rb", "6c", 0.4687, 0.5313, 0.3072], ["Lu", "2b", "1/3", "2/3", 0.7082], ["S", "2b", "1/3", "2/3", 0.0282], ["S", "6c", 0.2046, 0.7954, 0.6014]], "relaxed_in": "r²SCAN+rVV10", "starting_structure": "a guess, made by putting other elements into another crystal's structure, and relaxing or resizing it with learned potentials"}, "values": {"band_gap_eV": 0.0}, "ground_state": {"method": "r²SCAN+rVV10", "program": "dft", "energy_above_hull_meV_per_atom": 10, "band_gap_eV": 0.0, "magnetic_order": "none"}, "notes_on_the_results": {"notes": ["The valence and conduction bands overlap, by at least 0.14 eV.", "The remaining notes are on the crystal's structure and ground state.", "The ground state's bands, in r²SCAN+rVV10, touch or overlap only slightly, and that functional can close a real gap."]}, "run_times": {"this_property": ["HSE06 single point with band energies (22 atoms, 3×3×3 k-mesh, bands at 6 k-points): 1.8 min on 32 vCPUs (Intel Xeon)."]}}